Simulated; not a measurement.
{"title": "Cl₂ breaking the last Ge–Ge back bond of (*Ge)GeF₃, on Ge(100)-(2×1), with one F on each dimer atom (after 2 F₂)", "sort": "cleavage of the last back bond", "process": "chemical etching, by neutral molecules or atoms in a vacuum, with no ions, light or solvent", "equation": "(*Ge)GeF₃ + Cl₂(g) → *GeCl + GeClF₃(g)", "notation": "A star marks an atom that is bound to the rest of the solid, a dot a dangling bond, and (g) one molecule or atom in the gas.", "surface": "Ge(100)-(2×1), with one F on each dimer atom. It was made from the H-ended face, with F in place of each H. The surface had already been through (*Ge)₂(*GeF)GeF + F₂(g) → (*Ge)₂GeF₂ + *GeF₂. Then came (*Ge)₂GeF₂ + F₂(g) → (*Ge)GeF₃ + *GeF. Each earlier step gave the lowest such product that a search found, whatever its barrier. F84 also leans on Ge49, at 2.2 Å, which the site's formula leaves out.", "molecules": ["Cl₂, chlorine"], "series": [{"series": "A molecule breaks one of a surface atom's bonds (the proton's relay: none; the surface: Ge(100)-(2×1), with one F on each dimer atom; the site: 1; the bond: to *Ge (a back bond); the atom's end groups: F₃; the atom's bonds to the solid: 1; the earlier steps: 2 × F₂)", "what_changes": "the etchant", "here": "Cl₂"}, {"series": "A molecule breaks one of a surface atom's bonds (the etchant: Cl₂; the proton's relay: none; the atom's end groups: F₃; the atom's bonds to the solid: 1; the earlier steps: 2 × F₂; the kind of bond: one to the solid)", "what_changes": "the surface and its site", "here": "Ge(100)-(2×1), with one F on each dimer atom; site 1; (*Ge)GeF₃; bond to *Ge (a back bond)"}, {"series": "A molecule breaks one of a surface atom's bonds (the etchant: Cl₂; the proton's relay: none; the surface: Ge(100)-(2×1), with one F on each dimer atom; the site: 1; the atom's end groups at first: F; the kind of bond: one to the solid; the earlier steps' gas: F₂)", "what_changes": "the number of earlier steps on that atom", "here": "2, (*Ge)GeF₃, bond to *Ge (a back bond)"}], "method": {"slab": "The slab was cut from the bulk crystal, with 7 atomic layers and an H-capped back. The lowest 2 layers and their H are held. For this record DFT relaxed all but the 32 held atoms of the slab's 84 (Ge₅₆H₁₆F₁₂), in a periodic cell of 11.31 by 11.31 Å at 90° (1.28 nm²) that is 27.5 Å high. The cell's sides and the held atoms' places were set beforehand, with our DFT code, another plane-wave PAW code.", "dft": "Plane-wave PAW DFT in VASP 6.6.1, with a cutoff of 500 eV, a 2×2 mesh of k-points shifted from Γ by 0.5 and 0.5 of a step, Gaussian smearing of 0.01 eV and a dipole correction. Each gas is one molecule in a box, at the same cutoff. The PAW datasets are VASP's Cl_h, F_GW_new, Ge_GW, Ge_d and H_GW, whose projectors are applied in real space on slabs. Of an element's two, the one with the d shell as valence is for its atoms in the bonds that the search named, those that leave, those bound to N, O or F before the step, and a gas's. Structures were converged on r²SCAN+rVV10's own forces, to 0.045 eV/Å unless a doubt says otherwise, by our optimiser, in which a learned potential only chooses the next point. Each energy is then a single point from a fresh start, with its total moment held at a whole number. Where a closed shell on a slab had orbitals that polarise easily, or a narrow gap, a start with opposed moments was tried too, and a triplet if that won, if the gap was narrow or, in r²SCAN+rVV10, if one atom had filled and empty levels close together. A molecule with a small gap was tried at other total moments. Other methods began from r²SCAN+rVV10's moments, and on a slab kept an open shell's total. The lowest state is given, and that search can miss a lower one. The values in HSE06-D3(BJ), rev-vdW-DF2 and RPBE are such single points on r²SCAN+rVV10's structures, and not those methods' own minima or saddles. RPBE has no dispersion term, so can put a state that dispersion binds, as it does a large adsorbed molecule, far too high. The values on a finer k-mesh are single points on the same structures. Short launches in RPBE start each run, seed its spins, and print the charges of r²SCAN+rVV10's orbitals, which they then hold still. Their energies and forces, of which VASP can warn, aren't used. HSE06's exact exchange is on VASP's coarser grid (PRECFOCK = Fast), which by an estimate puts about 1% of such cases off by 0.02 to 0.05 eV, or over 10% of a small value.", "search": "Paths were searched with the potential PET-MAD (PET-MAD-S 1.6, learned from r²SCAN without spin), with D3(BJ) added. From 1 choice of reacting atoms it relaxed 95 poses with the bonds half made, tried to climb from 1 of them to saddles, and drove the bonds from 10 other starts, and found 3 paths, repeats included. One of the lowest paths was then tried in DFT. A path, or another reaction altogether, may exist. Beside those counts, a second search from 21 new starts, with another learned potential, offered DFT no further path. Paths that begin after some other reaction were refused. That was so for 7 of the first search's tries, so another reaction may come first. The lowest product was also sought by a second search, from new starts. In a further try DFT started again from 1 saddle of earlier searches, with the product at any like bond now counting. Of 1 start, none gave the step's new bonds with no other change, and 1 took the etchant to another atom or bond.", "zero_point_terms": "They are harmonic, from the vibrations of 11 atoms at and around the reacting bonds, with all the others held. DFT's are from central differences of 0.03 Å, which soften the turning of an X–H, so that a free H₂'s or HF's reads up to about 200i cm⁻¹. "}, "known_errors": ["Where 17 saddles from the same search were set against experiments, mostly for small molecules on silicon and metals, r²SCAN+rVV10's energy from the gas was off by 0.38 eV on average (70% of their mean size), and too low in 16. Against seven measured activation energies of eliminations from silanes, halodisilanes and germanes in the gas, r²SCAN+rVV10 with zero-point terms was off by 0.18 eV on average (8%), and missed our mark on the changes between like reactions (0.28 eV off, or about 100% of their mean size). On those molecules ωB97M-V (7%) and CCSD(T) (5%) met our marks. The highest step of one atom's removal didn't predict the measured activation energies of eight whole etches of Si and SiO₂, and missed our mark. Three of those, all by halogens or their atoms, had a stage for which no path to a stable product was found, and the other five were off by 0.8 eV on average (about 80%). These checks, and any counts of repeated searches, are from calculations in our DFT code, another code. The quickest 26 of 28 steps that were searched afresh in both codes had the same sort of outcome, though in one a search found only a part of the path. Their r²SCAN+rVV10 barriers and other energies differed by a mean 0.018 eV (under 2%), and by at most 0.05 eV but for two reaction energies (0.13 and 0.28 eV), whose searches probably found different products. The other 2 weren't compared.", "In a random 44 steps with a whole barrier, a harder search from another seed moved that by a mean 0.04 eV (3%), and lowered no highest saddle by over 0.05 eV, but in two it found only a barrier 0.3 or 0.5 eV (5 or 48%) higher. Of eight with a partial or stray path, it lowered one by 1.05 eV (75% of those barriers' mean). Of 11 with no barrier, it gave a saddle in one. ", "Energies are electronic ones, extrapolated to no smearing, with no zero-point, thermal or entropy terms and no spin–orbit coupling. They hold for this slab and coverage, and the slab's size wasn't varied for this case.", "A surface that earlier steps prepared may not be in its lowest form. ", "The earlier steps leave the group in a pit, where its neighbours' new atoms can press on it, and its leaving relieves that strain. "], "doubts": ["In this step both of the molecule's halves form new bonds. A step in which one atom is taken and the rest escapes as a radical wasn't searched, and may be easier."], "reacting_bonds": {"mechanism_searched": "The reacting Ge atom gains Cl, and the Ge atom from which it parts gains Cl.", "where_the_product's_search_began": "directly", "bonds_to_form": ["Ge49–Cl85", "Ge41–Cl86"], "bonds_to_break": ["Cl85–Cl86", "Ge49–Ge41"]}, "outcome": "No path for this step was found, so the barrier is unknown. The search ended thus: “A fragment took another site first.” The product is the lowest that a separate search with the potential found, relaxed by DFT.", "values": [{"quantity": "barrier", "definition": "No path was found.", "eV": null}, {"quantity": "adsorption energy", "definition": "The energy of the adsorbed complex less that of the reactants apart. It's negative where the gas binds, before it reacts. Only places near the reacting sites were searched.", "eV": {"r²SCAN+rVV10": -0.26, "HSE06-D3(BJ)": -0.18, "rev-vdW-DF2": -0.18, "RPBE": 0.54, "r²SCAN+rVV10 on a finer k-mesh": -0.26}, "agreement": "The slab's 3 methods with dispersion agree on the sign, and span 0.08 eV, or 31% of r²SCAN+rVV10's value. RPBE, without dispersion, has the opposite sign to r²SCAN+rVV10.", "zero_point_term_to_add_eV": {"r²SCAN+rVV10": 0.02}}, {"quantity": "reaction energy", "definition": "The energy of the products apart less that of the reactants apart. It's negative where the step releases energy.", "eV": {"r²SCAN+rVV10": -1.92, "HSE06-D3(BJ)": -1.98, "rev-vdW-DF2": -1.89, "RPBE": -2.47, "r²SCAN+rVV10 on a finer k-mesh": -1.93}, "agreement": "The slab's 3 methods with dispersion agree on the sign, and span 0.09 eV, or 5% of r²SCAN+rVV10's value. RPBE, without dispersion, has the same sign as r²SCAN+rVV10.", "zero_point_term_to_add_eV": {"r²SCAN+rVV10": 0.01}}], "states": {"about": "All of these are r²SCAN+rVV10's, unless a key names another method. An atom's number is its place in the cell, and a bonded neighbour is any atom within about 1.3 times the sum of the covalent radii, which at a saddle can be a mere contact. Energies count from the surface before the step, with any arriving gas far away. A slab's gap and edges are those of the whole thin slab at its k-points, surface states and underside included, so they aren't the material's own. Those points omit Γ, so they can overstate even the slab's gap, and serve only to compare states. Where a molecule has no bound empty level, its LUMO is a state of its box. The dipole is the whole cell's, and is positive where its positive end is on top. Bader's charges are left out where their basins were doubtful, and on a slab with covalent bonds between like atoms, where their signs can mislead. Hirshfeld's are on another scale, and are usually several times smaller. ", "in_order": [{"state": "the surface before the step", "is": "a minimum", "lengths_Å": {"Ge49–Ge41": 2.43}, "bonded_neighbours_Å": {"Ge41": "Ge49 2.43, Ge56 2.44, Ge36 2.45, Ge33 2.46", "Ge49": "F73 1.70, F81 1.77, F83 1.78, F84 2.22, Ge41 2.43"}, "hirshfeld_charges_e": {"Ge41": 0.01, "Ge49": 0.5}, "gap_eV": {"r²SCAN+rVV10": 1.44, "HSE06-D3(BJ)": 1.82}, "band_edges_from_the_vacuum_eV": {"r²SCAN+rVV10": {"highest_filled": -7.5, "lowest_empty": -6.06}, "HSE06-D3(BJ)": {"highest_filled": -7.82, "lowest_empty": -5.99}}, "dipole_e_Å": -1.9}, {"state": "the arriving gas", "is": "a molecule of Cl₂", "lengths_Å": {"Cl85–Cl86": 1.99}, "bonded_neighbours_Å": {"Cl85": "Cl86 1.99", "Cl86": "Cl85 1.99"}, "hirshfeld_charges_e": {"Cl85": 0.0, "Cl86": 0.0}, "homo_lumo_gap_eV": {"r²SCAN+rVV10": 3.5, "HSE06-D3(BJ)": 4.8}}, {"state": "the adsorbed complex", "is": "a minimum off the path, the lowest that was found with the gas whole, which may lie at another site", "energy_eV": -0.26, "lengths_Å": {"Cl85–Cl86": 1.98, "Cl86–Ge49": 3.23, "Cl86–Ge46": 3.26}, "bonded_neighbours_Å": {"Ge46": "Ge54 2.44, Ge53 2.46, Ge38 2.47, Ge33 2.47", "Ge49": "F73 1.70, F81 1.77, F83 1.78, F84 2.21, Ge41 2.43", "Cl85": "Cl86 1.98", "Cl86": "Cl85 1.98"}, "hirshfeld_charges_e": {"Ge46": -0.02, "Ge49": 0.47, "Cl85": 0.08, "Cl86": 0.07}, "gap_eV": {"r²SCAN+rVV10": 1.4, "HSE06-D3(BJ)": 1.81}, "dipole_e_Å": -1.68}, {"state": "the surface after the step", "is": "a minimum", "lengths_Å": {"Ge41–Cl86": 2.19}, "bonded_neighbours_Å": {"Ge41": "Cl86 2.19, Ge33 2.44, Ge56 2.46, Ge36 2.53", "Cl86": "Ge41 2.19"}, "hirshfeld_charges_e": {"Ge41": 0.12, "Cl86": -0.08}, "gap_eV": {"r²SCAN+rVV10": 1.43, "HSE06-D3(BJ)": 1.82}, "band_edges_from_the_vacuum_eV": {"r²SCAN+rVV10": {"highest_filled": -7.3, "lowest_empty": -5.87}, "HSE06-D3(BJ)": {"highest_filled": -7.59, "lowest_empty": -5.77}}, "dipole_e_Å": -1.75}, {"state": "the leaving gas", "is": "a molecule of GeClF₃", "lengths_Å": {"Ge49–Cl85": 2.08}, "bonded_neighbours_Å": {"Ge49": "F73 1.70, F83 1.70, F81 1.70, Cl85 2.08", "Cl85": "Ge49 2.08"}, "hirshfeld_charges_e": {"Ge49": 0.68, "Cl85": -0.05}, "homo_lumo_gap_eV": {"r²SCAN+rVV10": 6.64, "HSE06-D3(BJ)": 7.75}}]}, "structures": {"about": "Positions in Å of the reacting groups and the atoms that hold them, with the vacuum along +z. The minima and saddles are r²SCAN+rVV10's. The slab is periodic in its plane, so two bonded atoms may be printed a cell apart.", "the surface before the step": "Ge33 2.83 5.67 12.70; Ge36 5.70 2.83 12.56; Ge41 4.18 4.09 14.01; Ge49 5.56 4.70 15.91; Ge56 3.24 2.21 15.25; F73 5.23 5.62 17.30; F81 5.74 3.07 16.58; F83 7.31 4.86 15.57; F84 5.71 6.67 14.91", "the surface after the step": "Ge33 2.71 5.62 12.62; Ge36 5.69 3.00 12.65; Ge41 4.04 4.23 14.13; Ge56 3.26 2.23 15.32; F84 6.77 5.43 14.71; Cl86 4.21 5.69 15.75"}, "run_times": ["r²SCAN+rVV10 relaxation in VASP, with the learned potential PET-MAD choosing the steps (80 atoms): 1,267 s on 16 vCPUs (AMD EPYC).", "r²SCAN+rVV10 single point in VASP, after a rough start in RPBE, 25 runs (80 to 86 atoms): 307 to 3,938 s each on 32 vCPUs (AMD EPYC, Intel Xeon).", "search for the lowest product with the learned potential PET-MAD and D3(BJ), 3 runs (82 to 86 atoms): 169 to 358 s each on 16 vCPUs (AMD EPYC).", "r²SCAN+rVV10 relaxation in VASP, with the learned potential PET-MAD choosing the steps, 15 runs (80 to 86 atoms): 501 to 1,867 s each on 32 vCPUs (AMD EPYC, Intel Xeon).", "r²SCAN+rVV10 relaxation of a molecule in VASP, with the learned potential PET-MAD choosing the steps, 4 runs (2 to 5 atoms): 92 to 235 s each on 8 vCPUs (AMD EPYC).", "r²SCAN+rVV10 single point of a molecule in VASP, after a rough start in RPBE, 6 runs (2 to 5 atoms): 83 to 167 s each on 8 vCPUs (AMD EPYC, Intel Xeon).", "relaxations with the learned potential PET-MAD and D3(BJ) (84 atoms): 218 s on 8 vCPUs (AMD EPYC).", "search for the step's paths with the learned potential PET-MAD and D3(BJ), 2 runs (86 atoms): 1,174 to 1,726 s each on 16 vCPUs (AMD EPYC, Intel Xeon).", "starts for a second search with the learned potential PET-MAD and D3(BJ), 2 runs (86 atoms): 213 to 224 s each on 8 vCPUs (AMD EPYC).", "searches for saddles and their ends with a learned potential, and not DFT, 2 runs (86 atoms): 56 to 144 s each on one shared H100.", "r²SCAN+rVV10 search for saddles and their ends in VASP, with the learned potential PET-MAD choosing the steps, 2 runs (86 atoms): 10,172 to 46,019 s each on 32 vCPUs (AMD EPYC, Intel Xeon).", "first guesses at the step's saddles with the learned potential PET-MAD and D3(BJ) (86 atoms): 187 s on 16 vCPUs (Intel Xeon).", "relaxations with a learned potential, and not DFT (81 atoms): 12 s on one shared H100.", "checks of the proposed structures with the learned potential PET-MAD and D3(BJ) (86 atoms): 47 s on 8 vCPUs (Intel Xeon).", "rev-vdW-DF2 single point of a molecule in VASP, after a rough start in RPBE, 2 runs (2 to 5 atoms): 53 to 137 s each on 8 vCPUs (AMD EPYC).", "RPBE single point of a molecule in VASP, after a rough start in RPBE, 2 runs (2 to 5 atoms): 35 to 50 s each on 8 vCPUs (AMD EPYC, Intel Xeon).", "HSE06-D3(BJ) single point of a molecule in VASP, after a rough start in RPBE, 2 runs (2 to 5 atoms): 31 to 45 s each on 8 vCPUs (AMD EPYC).", "rev-vdW-DF2 single point in VASP, after a rough start in RPBE, 6 runs (81 to 86 atoms): 263 to 1,048 s each on 16 vCPUs (AMD EPYC).", "RPBE single point in VASP, after a rough start in RPBE, 6 runs (81 to 86 atoms): 233 to 549 s each on 16 vCPUs (AMD EPYC, Intel Xeon).", "HSE06-D3(BJ) single point in VASP, after a rough start in RPBE, 6 runs (81 to 86 atoms): 1,516 to 7,301 s each on 32 vCPUs (AMD EPYC, Intel Xeon).", "r²SCAN+rVV10 force constants by finite differences in VASP, 6 runs (81 to 86 atoms): 5,348 to 9,958 s each on 32 vCPUs (AMD EPYC, Intel Xeon).", "r²SCAN+rVV10 force constants by finite differences in VASP, 2 runs (2 to 5 atoms): 271 to 1,342 s each on 8 vCPUs (AMD EPYC, Intel Xeon).", "search for open lines to the bond with the learned potential PET-MAD and D3(BJ) (86 atoms): 600 s on 16 vCPUs (AMD EPYC).", "r²SCAN+rVV10 search for a direct attack in VASP, with the learned potential PET-MAD choosing the steps (86 atoms): 5,088 s on 32 vCPUs (AMD EPYC)."]}